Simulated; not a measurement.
{"material": "amorphous Ti₅₂Si₃₀La₁₈ oxide", "nominal_atomic_percent": {"La": 6.19, "O": 65.64, "Si": 10.31, "Ti": 17.87}, "how_its_cells_were_made": "The learned potential PET-MAD-S 1.6 cooled 6 melts of about 98 atoms (starting temperature 3700 to 4000 K) at 81 to 89 K/ps, with its pressure corrected to DFT's, to 45% of their starting temperature, and then to 300 K in a few ps. VASP, in r²SCAN+rVV10 without spin, then relaxed each glass's atoms and volume at 0 K. Springs kept the hot anions from pairing. So fast a quench leaves more disorder than a real glass has, and the composition may really crystallise or unmix.", "cell": "Number 3 of 6. One cell's values scatter about the glass's.", "atoms_in_the_cell": {"La": 6, "O": 65, "Si": 10, "Ti": 18}, "structure": {"method": "A learned potential's quench, last relaxed in r²SCAN+rVV10 by our DFT code.", "cubic_cell_side_angstrom": 10.851, "positions_angstrom": {"La": [[1.36, 8.21, 8.73], [9.07, 3.15, 0.37], [0.08, 7.3, 1.74], [10.43, 7.32, 5.46], [6.51, 6.97, 4.55], [4.36, 2.72, 10.63]], "O": [[0.7, 6.04, 10.16], [2.7, 0.65, 0.46], [10.83, 0.68, 7.81], [8.74, 2.62, 6.56], [4.72, 1.85, 1.9], [10.53, 1.69, 1.86], [0.52, 5.94, 3.7], [9.04, 10.21, 4.28], [7.87, 8.67, 1.02], [2.2, 0.49, 6.19], [0.61, 0.42, 4.17], [8.06, 0.33, 2.08], [9.11, 5.07, 9.75], [8.55, 1.72, 9.18], [8.03, 10.64, 7.0], [4.32, 3.8, 6.38], [5.16, 10.16, 1.38], [1.1, 8.86, 6.36], [5.98, 2.38, 8.54], [7.69, 10.04, 9.78], [7.6, 4.09, 2.26], [6.6, 8.84, 3.15], [2.47, 3.49, 1.5], [2.52, 10.34, 8.93], [4.98, 4.37, 1.69], [6.28, 8.95, 7.95], [1.22, 2.77, 6.51], [6.78, 1.75, 0.33], [5.86, 3.23, 3.99], [3.14, 6.84, 8.41], [0.71, 2.79, 10.44], [1.03, 8.54, 3.73], [10.28, 8.41, 10.39], [0.65, 3.2, 3.96], [10.38, 6.83, 7.94], [1.7, 5.43, 6.3], [8.5, 2.23, 3.85], [3.13, 4.65, 3.87], [2.7, 8.5, 0.21], [7.84, 4.58, 4.88], [6.0, 9.38, 5.55], [10.13, 4.73, 5.99], [4.92, 0.77, 6.29], [0.25, 4.31, 8.31], [5.0, 0.34, 9.76], [6.62, 6.47, 1.93], [3.17, 2.01, 4.07], [4.54, 6.53, 5.5], [3.23, 2.07, 8.37], [4.32, 6.41, 10.8], [8.05, 8.02, 6.11], [5.39, 5.36, 8.73], [10.6, 0.24, 10.52], [3.02, 4.53, 9.78], [0.07, 4.63, 1.44], [2.19, 6.16, 1.47], [10.07, 9.62, 1.9], [6.88, 4.57, 10.76], [3.59, 9.84, 4.6], [5.46, 8.65, 10.43], [7.47, 7.25, 9.46], [5.78, 0.47, 3.88], [4.33, 7.71, 2.16], [9.01, 7.48, 3.43], [7.82, 5.03, 7.4]], "Si": [[6.74, 8.71, 9.46], [0.68, 4.27, 6.76], [4.97, 10.56, 5.05], [10.45, 5.64, 9.02], [3.36, 7.18, 0.99], [7.2, 9.28, 6.65], [8.62, 4.2, 6.29], [3.94, 5.84, 9.33], [6.43, 4.98, 1.42], [7.45, 3.44, 3.76]], "Ti": [[1.84, 0.9, 7.83], [1.56, 1.87, 4.82], [6.09, 0.61, 2.12], [1.31, 4.56, 3.0], [9.34, 9.7, 0.16], [8.46, 9.1, 2.89], [9.13, 1.14, 7.56], [1.52, 4.42, 0.2], [9.5, 0.78, 3.24], [0.88, 1.25, 0.56], [5.97, 8.32, 1.49], [7.2, 5.51, 9.09], [6.8, 0.98, 9.59], [4.67, 2.26, 7.26], [4.23, 3.18, 3.09], [1.73, 9.7, 4.85], [3.45, 5.21, 5.63], [3.67, 10.17, 10.5]]}}, "density": {"method": "The volume that VASP's r²SCAN+rVV10 gave after the learned potential's quench.", "known_error": "It was 4% from the measured density (root mean square) in 45 oxide glasses and dense films.", "g_per_cm3": 3.92}, "thermal_conductivity": {"method": "Calculated by the harmonic theory of Allen and Feldman, in r²SCAN+rVV10 without spin, by our plane-wave PAW DFT code. That relaxed the cell's atoms again at its volume, to 0.003 eV/Å, and found its force constants by perturbation theory, at 500 eV and Γ. They were interpolated to 4×4×4 wavevectors, with the long-ranged forces of the Born charges. A mode's diffusivity sums its couplings to the others by the heat flux, and we gave that sum's delta function a Gaussian's standard deviation of 1.2 meV, which is four spacings of the lower half of the modes. The modes have Bose–Einstein statistics, and the structure is frozen at every temperature. Anharmonicity, the long free paths of sound waves, any electrons' heat and a film's interfaces are left out.", "known_error": "It usually reads low, and it failed its check on films. For about 55 bulk oxide glasses at room temperature, it gave a median 0.8 of the measured value, and 0.65 to 1.1 for eight in ten. About a quarter of those were measured as diffusivities, which we multiplied by our own heat capacities. For 19 oxide and nitride films the median was 0.8 too, but that range was 0.5 to 1.6, and it predicted the changes between one laboratory's films no better than assuming none. In–Zn and In–Ga–Zn oxides read 0.45 to 0.75, and no oxide of Hf or Zr could be checked. Other temperatures are nearly unchecked, and the cold values can be much lower still, as Si₃N₄'s was at 100 K.", "at_300_k_w_per_m_k": 0.864, "along_x_y_and_z_at_300_k_w_per_m_k": [0.959, 0.807, 0.825], "by_temperature_w_per_m_k": {"100 K": 0.421, "150 K": 0.588, "200 K": 0.71, "250 K": 0.798, "300 K": 0.864, "400 K": 0.951, "500 K": 1.0, "600 K": 1.03}}, "dielectric_response": {"method": "Perturbation theory in r²SCAN+rVV10 by our DFT code, on a shifted 2×2×2 mesh, with the ions' part from the harmonic modes at Γ. One soft mode can dominate that part in a cell.", "known_error": "These weren't themselves checked against measurements. In 356 oxide cells both constants were a median 2% above those of a method in VASP, whose static constant erred by about 25% against measured oxides. That one was 1.6 to 1.8 times too high for five of nine films with much La or Zr, and only 0.4 to 0.6 of the four highest measured constants, those of Nb₂O₅, SrTa₂O₆, LaLuO₃ and a bismuth borate.", "electronic_dielectric_constant": 4.0, "static_dielectric_constant": 16.8, "mean_born_charges_e": {"La": 4.28, "O": -2.26, "Si": 3.76, "Ti": 4.63}}, "run_times": ["r²SCAN+rVV10 relaxation, perturbation theory with a field and Allen–Feldman sums in our DFT code (99 atoms): 569 s on 16 vCPUs (AMD EPYC)."]}